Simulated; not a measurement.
{"formula": "CsRbBi", "space_group": "R3m", "property": "orbital make-up of the electronic states", "method": {"name": "r²SCAN+rVV10, with Löwdin's projections of the states", "program": "our DFT code", "known_error": "In our tests on 61 crystals, our DFT code and VASP agreed within 0.05 eV on a centre and 1 point on a share nine times in ten, but another choice of orbitals often changes a share by 10 to 60% of itself, and typically moves a centre by 0.1 eV, or by 0.3 for an early metal's d and 0.7 for a metal's p."}, "notes": ["Our DFT code projects the states on free atoms' orbitals, made orthogonal by Löwdin's method, and our own script averages over energy, so counts and shares are approximate.", "A shell's centre is the mean energy of the middle 80% of its filled states, over all its element's atoms, and its marks are the means around their 10% and 90% points. Its count includes its share of the bonds, so a formally empty shell has one too.", "Energies are from the valence-band top, and states are counted down to −17 eV. A shell may have gaps between its marks, so its centre is a mean and needn't be a level. Weight in a distant band can pull a mark far out, and the centre too.", "The shares of the highest filled and the lowest empty state are means over any states that are degenerate with them. Those within 0.3 eV can differ, since a flatter band nearby can outweigh that state.", "The empty d shell of Cs isn't projected on, so the other atoms' shares take in part of that weight.", "These states are calculated without spin–orbit coupling, which would split Bi 6p, Cs 5p and Rb 4p, and could mix or swap the make-up of the band edges.", "The remaining notes are on the crystal's structure and ground state.", "Without spin–orbit coupling, the gap in r²SCAN+rVV10 of a compound of Pb, Bi or Po can be far wider than the real one, as it is in PbTe and Bi₂Te₃.", "With spin–orbit coupling a gap in r²SCAN+rVV10 is usually too narrow, so it needn't be nearer the real one than the gap without."], "caution": "Some of these results are doubtful; see the notes after them.", "structure": {"cell": {"a": 6.359, "c": 25.525}, "sites": [["Cs", "3a", 0, 0, 0], ["Cs", "3a", 0, 0, 0.1492], ["Rb", "3a", 0, 0, 0.4381], ["Rb", "3a", 0, 0, 0.5905], ["Bi", "3a", 0, 0, 0.7354], ["Bi", "3a", 0, 0, 0.8572]], "relaxed_in": "r²SCAN+rVV10", "starting_structure": "a calculated one from the Alexandria database"}, "values": {"filled_shells": {"Cs 5p": {"electrons_per_atom": 6.0, "centre_eV": -9.83, "lower_mark_eV": -10.4, "upper_mark_eV": -9.4}, "Rb 4p": {"electrons_per_atom": 6.0, "centre_eV": -12.63, "lower_mark_eV": -12.9, "upper_mark_eV": -12.4}, "Bi 6s": {"electrons_per_atom": 1.8, "centre_eV": -9.63, "lower_mark_eV": -10.7, "upper_mark_eV": -8.8}, "Bi 6p": {"electrons_per_atom": 4.3, "centre_eV": -0.95, "lower_mark_eV": -2.3, "upper_mark_eV": -0.1}}, "shares_within_0.3_eV_of_the_valence_band_top_percent": {"Bi 6p": 85, "the rest": 14}, "shares_within_0.3_eV_of_the_conduction_band_bottom_percent": {"Bi 6p": 29, "Bi 6s": 11, "the rest": 60}, "shares_of_the_highest_filled_state_percent": {"Bi 6p": 91, "the rest": 9}, "shares_of_the_lowest_empty_state_percent": {"Bi 6p": 17, "Bi 6s": 12, "the rest": 71}}, "ground_state": {"method": "r²SCAN+rVV10", "program": "our DFT code", "energy_above_hull_meV_per_atom": 23, "magnetic_order": "none"}, "notes_on_the_results": {"notes": ["The highest energy at which Cs 5p holds most of the states is −9.36 eV, and the next band begins 0.45 eV above that. The highest energy at which Rb 4p holds most of the states is −12.41 eV, and the next band begins 1.70 eV above that.", "The rest of the states lies in shells that aren't named, such as most elements' outer s, or in no orbital, as between the atoms. At the conduction-band bottom it is so large that the named shells are a poor description. Most metals' empty p shells aren't projected on, so their neighbours' counts and shares take in part of that weight.", "The remaining notes are on the crystal's structure and ground state.", "Spin–orbit coupling takes the ground state's density of states at the Fermi level from 0.00 to 0.20 per eV per atom."]}, "run_times": {"this_property": ["Our DFT code, r²SCAN+rVV10 single point with density of states (6 atoms, 6×6×6 k-mesh, 11×11×11 k-mesh for the density of states): 82 s on 16 vCPUs (Intel Xeon)."]}}